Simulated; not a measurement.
{"molecule": "Si(OH)2(OMe)", "what": "The cross section and rate for the ionisation of dihydroxo(methoxo)silicon by electrons, with its polarisability, in the gas", "formula": "CH5O3Si", "ligands": {"OH": "hydroxo", "OMe": "methoxo"}, "about": "Each species is calculated as one molecule in vacuum, in its lowest form found. Molecules are chosen to fill series, and some have never been made.", "series": ["The ions of Si(OMe)X2, in the gas", "The ions of Si(OH)2X, in the gas", "The ions of Si(OH)ₙ(OMe), in the gas", "The ions of Si(OH)₃₋ₙ(OMe)ₙ, in the gas", "The ions of Si(OH)2(OMe)ₙ, in the gas"], "method": {"structure": "The lowest form found of the neutral, a doublet, from starts that the learned potential OrbMol-v2 proposed. It was relaxed in ωB97X-D3(BJ), in PySCF.", "cross_section": "The binary-encounter-Bethe (BEB) model of Kim and Rudd (Phys. Rev. A 50, 3954), a formula with no fitted constant, on the binding and kinetic energies of Hartree–Fock orbitals from PySCF 2.15.1. Those are in def2-TZVP. The level with the largest share (97%) of the orbital that ωB97X-D3(BJ)'s ion lacks is moved to ωB97M-V's vertical ionisation energy, as is any that lies above that, and the others keep Hartree–Fock's energies, which are often too deep. The rates depend strongly on those levels, so they're rougher than the peak. It's the total over all the ions that a collision gives, but leaves out excitation followed by autoionisation. Orbitals of like energies are listed together. Atoms beyond Ne have that basis uncontracted, and SBKJC core potentials, after Huo and Kim (Chem. Phys. Lett. 319, 576). Ionisation from those cores is left out.", "on_G₀W₀'s_levels": "The same sum, on ωB97X-D3(BJ)'s orbitals in that basis, with their binding energies from PySCF's G₀W₀ (density-fitted, by analytic continuation), and with no level moved. Each estimates a band of the photoelectron spectrum, without spin–orbit coupling, though beyond about 20 eV a real band often breaks up into satellites. Levels that DFT puts deeper than 40 eV only keep DFT's energies, and are marked so. A level's make-up is Löwdin's, in the free atoms' orbitals. Each spin has levels of its own, which only roughly stand for the ion's multiplets.", "dipole_and_polarisability": "ωB97M-V without its VV10 term, in PySCF, with all electrons in x2c-TZVPPall and diffuse functions. The polarisability is the electronic part alone, from the dipole in small static fields."}, "checks_against_measurements": ["On 13 measured peak cross sections of main-group molecules (etchants, CO2 and halides of Si, Ga, Ge and Sn), BEB on Hartree–Fock's levels is off by a mean of 1.54 Å² (20.6%), and it misses the limits that were set beforehand (20% in values, 50% in their differences, and 85% of those with the right sign). Its mean signed error is -9.8%, and its largest is 3.71 Å². Its differences between related molecules are 38% off, and 10 of the 11 that are clearly not zero have the right sign. On those 13, BEB on G₀W₀'s levels is off by 22.7%, and misses the limits too. On 7 more (alcohols, oxides of nitrogen and C2H2), which are too few to judge, the two are off by 12.5% and 20.6%, or 16.1% and 19.5% with a rough value for SiMe4.", "The rates, and the cross sections away from the peak, aren't checked.", "On 240 measured photoelectron bands up to 20 eV, of 50 small closed-shell molecules with no metal (matched in order), G₀W₀ is off by a mean of 0.24 eV (1.6%) and at most 1.0 eV, which passes the limit of 3% that was set beforehand. On 58 measured first bands of closed shells, many with heavy atoms, G₀W₀ is off by a mean of 0.15 eV (1.3%) and at most 0.5 eV, which passes the limit of 3% that was set beforehand. Radicals' aren't checked.", "On 16 measured polarisabilities (of hydrides, halides, three metallocenes and OsO4), ωB97M-V is off by a mean of 0.31 Å³ (3.6%), which passes the limit of 6% that was set beforehand, as do its trends. It had no case like this one, so this counts as unchecked."], "vertical_ionisation_energy_eV": {"ωB97M-V": 7.87, "PBE0-D3(BJ)": 8.04, "r²SCAN-D4": 7.98, "B2GP-PLYP-D3(BJ)": 7.95, "CCSD(T)": 7.98}, "Hartree–Fock_orbitals_[binding_eV,kinetic_eV,electrons]": [[9.2, 31.9, 1, "moved to the ionisation energy"], [12.5, 51.7, 1], [12.7, 51.0, 1], [13.2, 49.0, 2], [13.9, 58.9, 1], [14.4, 58.2, 3], [15.0, 57.9, 1], [15.4, 56.8, 2], [16.1, 49.1, 1], [16.8, 41.1, 2], [17.1, 37.6, 2], [18.1, 46.1, 2], [19.2, 49.5, 2], [20.7, 43.6, 2], [25.3, 41.2, 2], [36.3, 72.4, 4], [37.2, 66.7, 2], [306.9, 436.0, 2], [559.4, 794.4, 6]], "BEB_cross_section_Å²": {"8 eV": 0.0147, "10 eV": 0.255, "12 eV": 0.476, "15 eV": 1.03, "20 eV": 2.81, "30 eV": 6.06, "50 eV": 9.11, "70 eV": 10.1, "100 eV": 10.2, "200 eV": 8.51, "500 eV": 5.2, "1000 eV": 3.21}, "its_peak": {"eV": 87, "Å²": 10.2}, "BEB_rate_coefficient_for_Maxwellian_electrons_m³_per_s": {"kT = 2 eV": {"value": 2.9e-16, "with_the_methods'_highest_and_lowest_ionisation_energies": [2.6e-16, 2.9e-16]}, "kT = 3 eV": {"value": 1.8e-15, "with_the_methods'_highest_and_lowest_ionisation_energies": [1.7e-15, 1.8e-15]}, "kT = 5 eV": {"value": 1.1e-14, "with_the_methods'_highest_and_lowest_ionisation_energies": [1.1e-14, 1.1e-14]}, "kT = 10 eV": {"value": 6.1e-14, "with_the_methods'_highest_and_lowest_ionisation_energies": [6e-14, 6.1e-14]}}, "on_G₀W₀'s_levels": {"G₀W₀_levels_[binding_eV,kinetic_eV,electrons,make-up]": [[8.2, 35.1, 1, "31% O 2p, 30% Si 3p"], [11.3, 55.0, 1, "72% O 2p"], [11.5, 54.8, 1, "70% O 2p"], [12.1, 53.6, 2, "62% O 2p"], [12.5, 60.0, 1, "96% O 2p"], [12.8, 59.1, 2, "92% O 2p"], [13.1, 57.8, 1, "85% O 2p"], [13.6, 59.2, 1, "90% O 2p"], [13.9, 59.8, 1, "90% O 2p"], [14.0, 53.1, 1, "76% O 2p"], [14.6, 48.7, 1, "66% O 2p"], [15.8, 37.1, 4, "41% C 2p, 32% O 2p"], [16.8, 47.3, 2, "55% O 2p, 22% C 2p"], [17.9, 50.7, 2, "72% O 2p"], [19.3, 43.9, 2, "64% O 2p"], [22.8, 42.9, 2, "37% C 2s, 29% H 1s"], [31.3, 73.0, 4, "72% O 2s"], [31.9, 66.4, 2, "66% O 2s"], [280.8, 435.6, 2, "99% C 1s", "DFT's"], [523.0, 793.8, 6, "100% O 1s", "DFT's"]], "BEB_cross_section_Å²": {"10 eV": 0.178, "12 eV": 0.411, "15 eV": 1.35, "20 eV": 3.6, "30 eV": 7.22, "50 eV": 10.5, "70 eV": 11.5, "100 eV": 11.5, "200 eV": 9.52, "500 eV": 5.78, "1000 eV": 3.55}, "its_peak": {"eV": 84, "Å²": 11.6}, "BEB_rate_coefficient_for_Maxwellian_electrons_m³_per_s": {"kT = 2 eV": 2.8e-16, "kT = 3 eV": 2.1e-15, "kT = 5 eV": 1.3e-14, "kT = 10 eV": 7.3e-14}, "agreement": "Its first level, at 8.24 eV, is 5% above ωB97M-V's vertical ionisation energy. Its peak is 14% above that on Hartree–Fock's levels, and its rate at kT = 3 eV is 12% above theirs."}, "in_ωB97M-V": {"dipole_moment_D": 1.14, "mean_polarisability_Å³": 8.32}, "atoms_in_ωB97X-D3(BJ)_Å": "Si 0.000 0.000 0.000; O -1.128 0.553 1.066; H -1.671 -0.102 1.509; O 0.783 1.299 -0.644; H 0.252 1.943 -1.118; C 2.353 -1.313 0.259; O 1.112 -0.888 0.808; H 2.198 -2.040 -0.544; H 2.924 -1.788 1.059; H 2.918 -0.462 -0.131", "run_times": ["ωB97X-D3(BJ) relaxations of a neutral species, with its vibrations, and its single points in four functionals and with spin–orbit coupling, and its ions at that structure, its Hartree–Fock orbitals and its dipole in small fields, in PySCF (10 atoms): 829 s on 4 vCPUs (AMD EPYC).", "ωB97X-D3(BJ) single points of a neutral and its cation, with the neutral's Hartree–Fock orbitals and G0W0 levels, in PySCF (10 atoms): 80 s on 4 vCPUs (AMD EPYC)."]}